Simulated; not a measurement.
{"formula": "Pd2NiAl", "space_group": "I4/mmm", "property": "magnetic ground state among collinear orders", "method": {"name": "r²SCAN", "program": "dft", "known_error": "On metals of V to Ni other than oxides and halides in our tests, it told rightly whether a magnet has a net moment or is an antiferromagnet in 82 of 96, made strong magnets' net moments 14% too large on average, and gave moments to 13 of 22 that have no magnetic order. Its competing phases and elements may have used any of our builds. Put on one zero, their energies agreed within 0.13 meV per atom in nine of ten, but about one magnetic run in fifty ended in another state."}, "notes": ["The moments are spins alone, and a site's is that within a sphere whose radius is about 0.4 of its atom's shortest bond.", "Plain r²SCAN's moments in the antiferromagnetic metals that we tested were about right where the measured ones are large, but 1 to 2 μB too high where those are about 2 μB or less. Plain r²SCAN also gives moments, small or large, to many metals that have no magnetic order."], "caution": "Some of these results are doubtful; see the notes after them.", "structure": {"cell": {"a": 3.982, "c": 6.748}, "sites": [["Pd", "4d", 0, 0.5, 0.25], ["Ni", "2a", 0, 0, 0], ["Al", "2b", 0, 0, 0.5]], "relaxed_in": "r²SCAN", "starting_structure": "a calculated one from the Alexandria database"}, "values": {"magnetic_order": "antiferromagnetic", "kind_of_order_is_decided_in_this_method": true, "net_moment_μB_per_formula_unit": 0.0, "site_moments_μB": {"Ni": [0.54, -0.54]}, "list_of_orders": [{"order": "the ground state's order (spins opposed in all of the Ni–Ni pairs at 3.99 Å, half at 4.39 Å and none at 6.73 Å)", "energy_meV_per_magnetic_atom": -3.2}, {"order": "spins opposed in half of the Ni–Ni pairs at 3.99 Å, half at 4.39 Å and all at 6.73 Å", "energy_meV_per_magnetic_atom": -1.7}, {"order": "parallel spins", "energy_meV_per_magnetic_atom": 0}, {"order": "spins opposed in half of the Ni–Ni pairs at 3.99 Å, half at 4.39 Å and none at 6.73 Å", "energy_meV_per_magnetic_atom": 1.7}]}, "ground_state": {"method": "r²SCAN", "program": "dft", "energy_above_hull_meV_per_atom": 77}, "notes_on_the_results": {"notes": ["By their coarse meshes of k-points, the list's energies can be several meV off.", "Spins are opposed in all of the Ni–Ni pairs at 3.98 Å and in half at 4.39 Å. The spins form alternating (110) layers, 2.8 Å apart.", "This is the lowest state found from eight collinear starts. The list's distances and energies, per Ni, are from rougher runs with fewer k-points, on the structure relaxed from parallel spins. With the two compared states relaxed and with the full k-points, this state lies 5.3 meV per Ni below parallel spins. The list leaves out further states, from +4.4 up.", "In its magnetic order, a distortion strains the crystal by up to 0.2%, which is averaged out in the structure that is given."]}}